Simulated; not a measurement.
{"property": "core-level binding energies and their shifts (XPS)", "surface": "bare Rh(111)", "species": "CF (carbon monofluoride), adsorbed whole. Its C is bonded to 3 Rh of the surface, in a hollow with an atom of the next layer beneath it.", "structure_from": "r²SCAN+rVV10 in our DFT code relaxed it, after a search with a learned potential. It's the lowest structure found in which the adsorbate stays whole, and its reactions, which may lead lower, weren't searched for. In that functional it lies at -5.49 eV from the clean slab and the free adsorbate.", "series": ["Core levels after adsorption of CFx on bare Rh(111), changing the number of F", "Core levels after adsorption of CF on the close-packed faces of bare metals, changing the metal"], "slab": "The slab was cut from the bulk crystal, with 4 atomic layers. The lowest 2 are held at the bulk's places. Here its cell has 64 Rh, C and F in all, on 0.99 nm², which makes 1.01 of the added species per nm².", "definition": "A binding energy is the energy that takes one electron out of that atom's core shell, with the other electrons relaxed and the nuclei held, as in the main line of an X-ray photoelectron spectrum (XPS). It counts from the Fermi level. For a shift from a gas, the clean face's work function is added. A shift is this line less the other, so that a positive one is a higher binding energy. Its initial-state part is the change in the depth of the shell's Kohn–Sham level without a hole, and its final-state part is the rest, which is negative where the hole is better screened. Satellites, multiplets and vibrations are left out.", "method": "Plane-wave PAW DFT in VASP 6.6.1, in r²SCAN, RPBE and PBEsol, all on that one structure, with a cutoff of 450 eV, real-space projectors, Gaussian smearing of 0.15 eV, a Γ-centred 3×3 mesh, and the Coulomb kernel cut off across the vacuum. The PAW files are Rh, C and F. Each energy is the difference of two self-consistent total energies, with and without the hole (ΔSCF). The hole is spherical and has no spin, and the rest of the core is frozen. The runs have no spin. The electron goes to the Fermi level. Our own classical correction, for a charge and its mirror image with the calculated dipole, takes out the repulsion of the hole's periodic images. Charges are Bader's, from critic2, and count the hole's own. They're only a rough guide to a shift, since a hole makes its atom's basin swell, and the border between two atoms of one element moves easily. So a species' gain of Bader electrons overstates what the hole draws from the slab, most of all where its atom is bonded to the surface. A bond here is a distance within about 0.4 Å of the sum of two covalent radii.", "scale": "The calculation gives only differences, so each functional is made to match one measured line of each element, which no shift depends on: C 1s at 290.84 eV in CH4 gas (as given by Wang and Chong, 2025); F 1s at 694.31 eV in HF gas (as given by Beach, 1985); Rh 3d5/2 at 307.2 eV from the Fermi level in rhodium (as given by the X-Ray Data Booklet).", "known_errors": "Our lab check was on faces of metals, clean and with atoms or small molecules. r²SCAN missed 19 measured shifts of the substrate's own top atoms by 0.07 eV on average, or 20% of their mean size (RPBE by 0.06 eV and PBEsol by 0.06 eV), and by 0.1 at most, and had the right sign in 15 of the 15 of 0.2 eV or more. It missed 34 binding energies by 0.20 eV on average, or 0.05% (RPBE by 0.26 eV and PBEsol by 0.27 eV), and by 0.7 at most. In a change of those from one species or surface to another it missed by 0.29 eV, or 23% of the changes' mean size. That met our own marks. It had no case like this one, with such a species on this sort of substrate, so these values' errors may be larger. On the molecules by which we chose the PAW files, r²SCAN's shifts differed on average from those of all-electron PySCF, whose whole core relaxes, by 0.05 eV for C (1%; 10 molecules; 0.03 eV in the final-state part alone) and 0.03 eV for F (3%; 8 molecules; 0.01 eV in the final-state part alone). No all-electron calculation has tested the frozen core of Rh. In tests on Al, Cu or Ru, a line moved by 0.02 eV on average and 0.07 at most with the holes twice as far apart, at the same coverage (6 holes, in PBEsol); by 0.01 eV on average and 0.02 at most with a finer k-mesh (6 holes, in PBEsol); by 0.04 eV on average and 0.14 at most with a cutoff of 600 eV and exact projectors (6 holes, in r²SCAN). At the top of a tall species the holes' distance moved one by 0.11 eV. No thicker slab of a metal was tested. No shift of a surface species from a free molecule was checked against measurements, and such a one also has the error of the face's vacuum level. The lines are for this coverage, and include the field of the species in the other cells. In three PBEsol tests outside metals, a quarter of the coverage moved a line by 0.14 to 0.37 eV, or 14 to 27% of the species' change to the vacuum level. A line also depends on its structure: bonds 0.02 Å shorter moved one molecule's Hf 4f by 0.22 eV.", "substrate": {"about": "Its own lines are of a hole in a supercell of 64 atoms of the bulk crystal, at the slab's calculated lattice. The scales' crystals have lattices of their own, so even a pure metal's line can differ a little from the one that sets its scale.", "binding_energy_eV": {"Rh 3d5/2": {"r²SCAN": 307.22, "RPBE": 307.22, "PBEsol": 307.22}}, "clean_face's_work_function_eV": {"r²SCAN": 5.14, "RPBE": 4.97, "PBEsol": 5.29}, "work_function_with_the_species_in_r²SCAN_eV": 5.28}, "lines": [{"line": "C 1s", "atom": "C1", "which_is": "C in CF, bonded to F, and to 3 Rh of the surface", "atoms_like_it_with_itself": 1, "bond_lengths_ang": {"F": [1.32], "surface Rh": [1.96, 1.96, 1.97]}, "height_over_the_clean_face's_outermost_heavy_atom_ang": 1.2, "binding_energy_eV": {"r²SCAN": 285.4, "RPBE": 285.43, "PBEsol": 285.63}, "shifts": [{"from": "free CH4's C bonded to 4 H", "eV": {"r²SCAN": -0.31, "RPBE": -0.44, "PBEsol": 0.08}, "initial-state_part_in_r²SCAN_eV": 4.66, "final-state_part_in_r²SCAN_eV": -4.97}], "in_r²SCAN": {"bader_charge_without_and_with_the_hole_e": [0.36, -0.18], "species'_gain_of_bader_electrons_with_the_hole": 1.26, "correction_for_the_hole's_images_already_included_eV": 0.0}}, {"line": "F 1s", "atom": "F2", "which_is": "F in CF, bonded to C", "atoms_like_it_with_itself": 1, "bond_lengths_ang": {"C": [1.32]}, "height_over_the_clean_face's_outermost_heavy_atom_ang": 2.6, "binding_energy_eV": {"r²SCAN": 685.76, "RPBE": 685.8, "PBEsol": 685.81}, "shifts": [{"from": "free HF's F bonded to H", "eV": {"r²SCAN": -3.41, "RPBE": -3.55, "PBEsol": -3.21}, "initial-state_part_in_r²SCAN_eV": 1.75, "final-state_part_in_r²SCAN_eV": -5.16}], "in_r²SCAN": {"bader_charge_without_and_with_the_hole_e": [-0.65, 0.0], "species'_gain_of_bader_electrons_with_the_hole": 0.77, "correction_for_the_hole's_images_already_included_eV": -0.03}}, {"line": "Rh 3d5/2", "atom": "Rh3", "which_is": "surface Rh bonded to 9 Rh, and to C of the species", "atoms_like_it_with_itself": 3, "bond_lengths_ang": {"Rh": "2.64 to 2.77", "species C": [1.96]}, "height_over_the_clean_face's_outermost_heavy_atom_ang": 0.1, "binding_energy_eV": {"r²SCAN": 307.08, "RPBE": 307.06, "PBEsol": 307.04}, "shifts": [{"from": "the substrate's own line", "eV": {"r²SCAN": -0.14, "RPBE": -0.16, "PBEsol": -0.18}, "initial-state_part_in_r²SCAN_eV": -0.33, "final-state_part_in_r²SCAN_eV": 0.19}], "in_r²SCAN": {"bader_charge_without_and_with_the_hole_e": [0.06, -0.07], "correction_for_the_hole's_images_already_included_eV": 0.0}}], "agreement_of_the_functionals": {"shifts_whose_sign_they_agree_on": 2, "shifts_whose_sign_they_disagree_on": 0, "other_shifts_within_0.1_eV_of_zero_in_one_or_more": 1, "their_mean_span": "0.30 eV, or 23% of the shifts' mean size"}, "clean_face's_top_atoms'_binding_energies_in_r²SCAN_eV": ["Rh bonded to 9 Rh, 0.0 Å deep: 306.79", "Rh bonded to 12 Rh, 2.2 Å deep: 307.41"], "structure": {"about": "In Å, with z along the outward normal. The atoms with lines are numbered, and the rest of the species and the slab's nearest atoms follow.", "cell_ang": [[10.714, 0.0, 0.0], [-5.357, 9.279, 0.0], [0.0, 0.0, 20.0]], "atoms": ["C1 0.00 0.00 0.00", "F2 0.00 0.00 1.32", "Rh3 -1.39 -0.79 -1.14", "Rh 1.38 -0.80 -1.14", "Rh -0.01 1.60 -1.14", "Rh -2.69 -3.09 -1.23", "Rh -4.02 -0.77 -1.23", "Rh -1.33 -2.31 -3.38", "Rh -2.67 0.01 -3.39", "Rh -0.01 -3.13 -1.24", "Rh -2.73 1.58 -1.24", "Rh 0.00 0.00 -3.38", "Rh 2.71 1.57 -1.24"]}, "run_times": ["the ground state of a slab in VASP, in PBEsol and then RPBE and then r²SCAN (66 atoms): 1,343 s on 16 vCPUs (AMD EPYC).", "a core hole of a slab in VASP, in PBEsol and then RPBE and then r²SCAN, 3 runs (66 atoms): 1,221 to 1,648 s each on 16 vCPUs (AMD EPYC, Intel Xeon)."]}